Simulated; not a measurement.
{"formula": "CaGa2O4", "space_group": "Pna2_1", "property": "point defect", "of": {"defect": "interstitial O"}, "method": {"name": "HSE06 supercell at one k-point, with the atoms held where r²SCAN left them after a search in PBEsol, and corrected for its size", "program": "VASP 6.6.1, with our DFT code for the band gap and the permittivities, and pydefect 0.10.1 for the correction", "known_error": "This sort of defect wasn't checked systematically, but donors' levels deeper than 0.1 eV were 0.3 eV from measured ones on average, and anion vacancies' 0.5 eV."}, "notes": ["Charges from +2 to −2 were calculated, in a supercell of 112 atoms whose images lie 12.0 Å apart. There, at one mean-value k-point, away from Γ, VASP relaxed 18 defect structures with PBEsol, and then, with r²SCAN, the best at each charge that the defect held. A relaxation stops, often at its first step in the second functional, once it is predicted to gain under 4 meV more in the first or 8 meV in the second, and that gain is counted. One that runs out of steps may have up to 50 meV left. The size correction (after Kumagai and Oba) uses a static permittivity of 10.7 to 12.6 by axis.", "Each charge's spin was chosen at a k-point that splits degenerate levels, and in PBEsol unless another came close there, so a higher one may be the true one. Only its likeliest places were calculated, so a lower one may have been missed. Only the nearest neighbours are listed, so longer bonds may be left out.", "The remaining notes are on the crystal's structure and ground state.", "The gap in r²SCAN is typically 20 to 30% too narrow, by our tests."], "caution": "Some of these results are doubtful; see the notes after them.", "structure": {"cell": {"a": 10.329, "b": 7.727, "c": 9.133}, "sites": [["Ca", "4a", 0.1144, 0.0027, 0], ["Ca", "4a", 0.1796, 0.4933, 0.0482], ["Ga", "4a", 0.094, 0.6853, 0.6717], ["Ga", "4a", 0.1166, 0.2838, 0.6729], ["Ga", "4a", 0.129, 0.6917, 0.3448], ["Ga", "4a", 0.1517, 0.2399, 0.3458], ["O", "4a", 0.0314, 0.4764, 0.6081], ["O", "4a", 0.0423, 0.2404, 0.8529], ["O", "4a", 0.047, 0.1729, 0.1944], ["O", "4a", 0.0921, 0.1338, 0.5157], ["O", "4a", 0.1798, 0.6578, 0.8443], ["O", "4a", 0.1974, 0.4706, 0.3193], ["O", "4a", 0.2058, 0.7455, 0.5223], ["O", "4a", 0.2037, 0.7946, 0.1789]], "relaxed_in": "r²SCAN", "starting_structure": "a measured one from the Crystallography Open Database"}, "values": {"host_band_gap_eV": 4.87, "stable_charges": [2, 1, 0, -2], "further_charges_may_be_stable": true, "transition_levels": [{"charges": "+2/+1", "above_valence_band_eV": 0.17, "below_conduction_band_eV": 4.7}, {"charges": "+1/0", "above_valence_band_eV": 1.08, "below_conduction_band_eV": 3.79}, {"charges": "0/-2", "above_valence_band_eV": 3.0, "below_conduction_band_eV": 1.87}]}, "ground_state": {"method": "r²SCAN", "program": "our DFT code", "energy_above_hull_meV_per_atom": 0, "magnetic_order": "none"}, "notes_on_the_results": {"notes": ["VASP then ran HSE06 on five of the defect's structures and on the perfect cell, with the atoms held. Those are the states that were stable in r²SCAN or might become so, and the hybrid hasn't tested any other charge. The valence-band top is the perfect cell's highest level, moved by r²SCAN's step from its k-point to the true top, and the gap of 4.9 eV is HSE06's by our DFT code.", "As the Fermi level rises through the gap, the defect's charge goes from +2 to +1, then 0, then −2. (+2/+1) lies 0.17 eV above the valence-band top and 4.70 eV below the conduction-band bottom. (+1/0) lies 1.08 eV above the valence-band top and 3.79 eV below the conduction-band bottom. (0/−2) lies 3.00 eV above the valence-band top and 1.87 eV below the conduction-band bottom. It takes more than one electron at once, but there the charge −1 lies 0.10 eV higher, so near that a negative U isn't shown.", "Counting from the valence-band top, the study from r²SCAN's energies, in the same gap, has (+2/+1) at 0.44 eV; (+1/0) at 1.08 eV; (0/−1) at 2.77 eV; (−1/−2) at 2.82 eV.", "At a charge of −2, it has 2 Ga at 1.95 to 1.99 Å and 2 Ca at 2.33 to 2.48 Å, and one O atom has moved 1.2 Å away from it. At a charge of 0, it has 1 O at 1.51 Å. At a charge of +1, with one unpaired electron and 88% of the atoms' spin on two O, it has 1 O at 1.37 Å. At a charge of +2, with two unpaired electrons and 81% of the atoms' spin on two O, it has 1 O at 1.28 Å, and one Ga atom has moved 0.9 Å away from it.", "At a charge of +2, HSE06 leaves a force of 2.8 eV/Å, net of any in the perfect cell, on an atom, so that state might gain up to some tenths of an eV by relaxing.", "That near the valence-band top, and at so high a charge, (+2/+1) may not lie in the gap at all, given the error of the correction for the cell's size.", "In the study in r²SCAN, the last hole at a charge of +2 and +1 is bound hardly more deeply, if at all, than one that traps itself in the perfect crystal, which gains 1.08 eV with its self-interaction avoided. So it may belong or pass to the host, and those charges may not be stable. HSE06 often makes so wide a gap too narrow, by a few tenths of an eV or, in the widest, by over 2 eV, so levels may lie further from one edge or both than is given, and one just inside the true gap may be missed."]}, "run_times": {"this_property": ["Our DFT code, r²SCAN single point (56 atoms, 3×3×3 k-mesh): 32 s on 4 vCPUs (AMD EPYC 9R05).", "Our DFT code, HSE06 single point (56 atoms, 8 k-points): 94 s on 32 vCPUs (AMD EPYC).", "Our DFT code, r²SCAN single point with band energies (56 atoms, 36 k-points, bands at 4 k-points): 30 s on 16 vCPUs (Intel Xeon).", "Our DFT code, r²SCAN DFPT Γ-point phonons, permittivity and Born charges with their ground state (56 atoms, 3×3×3 k-mesh, further k-points of its own for the field's response): 15 min on 16 vCPUs (Intel Xeon).", "pydefect, finite-size charge corrections, 22 runs: 2 to 4 s each on 4 vCPUs, summing to 61 s.", "Its runs, timed or not, include those on the perfect crystal, and the semilocal search for the defect's structures."]}}